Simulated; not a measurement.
{"formula": "RbCe2Se3", "space_group": "P6_3/mmc", "property": "Bader charges", "method": {"name": "r²SCAN+rVV10, with Bader's analysis of the density", "program": "our DFT code", "known_error": "In our tests on over 100 crystals, our DFT code's and VASP's mean charges of an element differed by 0.01 e in the median, and by about 0.3 e at most, in perchlorates, where our DFT code's match a calculation with all the electrons."}, "notes": ["Sites are numbered by element in the order of the structure's list, and are given only where an element's atoms differ by 0.05 e or more.", "A Bader charge is not an oxidation state: in a salt it's usually smaller, and in an alloy it also counts how the atoms share the space.", "Our own script averages the atoms' charges, and gives any maximum of the density on a bond between two like atoms of a non-metal or metalloid to those atoms.", "Electrons between the atoms, as in an electride, count as an atom's unless the density has a maximum there.", "The remaining notes are on the crystal's structure and ground state.", "r²SCAN leaves the 4f electron of trivalent Ce at the Fermi level, which can make an insulator a metal. A partly filled 4f shell has several states in r²SCAN, and a calculation can end in one that is up to 0.1 eV per atom above the lowest.", "r²SCAN+rVV10 can give a metal moments that are too large, or that the real one lacks, and can choose the wrong order."], "caution": "The crystal's structure or ground state is in some doubt; see the notes after the results.", "structure": {"cell": {"a": 4.311, "c": 22.936}, "sites": [["Rb", "2b", 0, 0, 0.25], ["Ce", "4f", "1/3", "2/3", 0.0768], ["Se", "2a", 0, 0, 0], ["Se", "4f", "1/3", "2/3", 0.6475]], "relaxed_in": "r²SCAN+rVV10", "starting_structure": "a calculated one from the Alexandria database"}, "values": {"mean_charges_e": {"Rb": 0.78, "Ce": 1.67, "Se": -1.37}, "charges_of_unlike_sites_e": {"Se1": -1.47, "Se2": -1.32}, "mean_basin_volumes_Å3": {"Rb": 28.6, "Ce": 22.2, "Se": 37.1}}, "ground_state": {"method": "r²SCAN+rVV10", "program": "our DFT code", "energy_above_hull_meV_per_atom": 15, "magnetic_order": "antiferromagnetic", "kind_of_order_is_decided_in_this_method": false}, "notes_on_the_results": {"notes": ["The remaining notes are on the crystal's structure and ground state.", "The magnetic order is undecided, since the states that were compared may fill their orbitals differently."]}, "run_times": {"this_property": ["Our DFT code, r²SCAN+rVV10 single point with Bader charges (24 atoms, 140 k-points, spin-polarised): 2.6 min on 16 vCPUs (AMD EPYC)."]}}